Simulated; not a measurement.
{"formula": "Tl2POF5", "space_group": "I4mm", "property": "band gap", "method": {"name": "HSE06, without phonons or spin–orbit coupling, but for the values that name the coupling", "program": "dft", "known_error": "In our tests on ten halides of Tl or Pb, HSE06 without spin–orbit coupling missed the measured gap by 0.3 eV on average, either way."}, "notes": ["The change that spin–orbit coupling makes to the gap is from HSE06 made self-consistent with it.", "In our tests on five halides of Tl or Pb, HSE06's gap with the coupling was 0.4 to 1.0 eV narrower than the measured one.", "Coordinates of k are in the reciprocal axes of the conventional cell."], "values": {"band_gap_eV": 4.61, "gap_type": "direct", "valence_top_at": "zone-boundary point k = (0.5, 0.5, 0)", "conduction_bottom_at": "zone-boundary point k = (0.5, 0.5, 0)", "least_direct_gap_eV": 4.61, "band_gap_with_spin_orbit_eV": 4.4, "least_direct_gap_with_spin_orbit_eV": 4.4}, "structure": {"cell": {"a": 5.599, "c": 9.242}, "sites": [["Tl", "4b", 0, 0.5, 0], ["P", "2a", 0, 0, 0.2342], ["O", "2a", 0, 0, 0.0677], ["F", "2a", 0, 0, 0.4223], ["F", "8c", 0.2091, 0.2091, 0.2542]], "relaxed_in": "r²SCAN+rVV10", "starting_structure": "a calculated one from the Alexandria database"}, "ground_state": {"method": "r²SCAN+rVV10", "program": "dft", "energy_above_hull_meV_per_atom": 77, "band_gap_eV": 3.75, "band_gap_with_spin_orbit_eV": 3.52, "magnetic_order": "none"}, "run_times": {"this_property": ["HSE06 single point with band energies, 2 runs (9 atoms, bands at 2 k-points): 10 s (32 k-points) and 10 s (3×3×3 k-mesh) on 16 vCPUs (Intel Xeon).", "HSE06+SOC single point with band energies (9 atoms, 3×3×3 k-mesh, bands at 2 k-points): 52 s on 16 vCPUs (Intel Xeon).", "Together these used 19 vCPU-minutes."]}}